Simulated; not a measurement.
{"formula": "Cu2FeSiS4", "space_group": "Pmn2_1", "property": "surface energy and band edges", "of": {"face": "(0 1 0)", "termination": "Cu2S2, with SiS at 0.98 Å beneath it as cut"}, "method": {"name": "r²SCAN on a slab, with HSE06 for the band edges that are marked so", "program": "dft", "known_error": "Magnets with a gap are untested, and on ten faces of other crystals ionisation energies were on average 0.8 eV too low in r²SCAN and 0.4 eV off in HSE06, and up to 1.7 and 1.1 too low."}, "notes": ["The slab was started in the crystal's magnetic order, and no other was tried at the face.", "The moments are sizes, for each element's outermost atoms, however deep those lie. Each is within a sphere whose radius is about 0.4 of its atom's shortest bond, so a change in that bond at the face changes the value by that alone.", "The cut breaks 8.9 Cu–S (2.30 Å) bonds per nm², for the two new faces together.", "The slab's atoms weren't shaken in DFT, so any distortion that orders the orbitals at the face may have been missed. In our tests with a U on six faces whose ions have a choice of orbitals, shaking lowered two surface energies, by 12 and 23%.", "The slab is bare and stoichiometric. A learned potential (PET-OMat) chose its cut and starting positions, from which r²SCAN relaxed it, with its middle held. A reconstruction may have been missed.", "The remaining notes are on the crystal's structure and ground state.", "r²SCAN can choose the wrong magnetic order, or give one to a crystal that really has none."], "caution": "The crystal's structure or ground state is in some doubt; see the notes after the results.", "values": {"surface_energy_J_per_m2": 0.28, "ionisation_energy_eV": 5.19, "electron_affinity_eV": 4.29, "ionisation_energy_hse06_eV": 5.9, "electron_affinity_hse06_eV": 3.39, "gap_at_face_eV": 0.9, "tensile_surface_stress_averaged_over_directions_N_per_m": 0.2, "outer_atoms_move_out_from_slab_middle_A": {"Cu": -0.56, "S": 0.1}, "moment_within_spheres_of_topmost_atoms_μB": {"Fe": 3.24}, "their_moment_within_spheres_in_the_crystal_μB": {"Fe": 3.21}}, "structure": {"cell": {"a": 7.388, "b": 6.343, "c": 6.108}, "sites": [["Cu", "4b", 0.2483, 0.1738, 0], ["Fe", "2a", 0, 0.3441, 0.488], ["Si", "2a", 0, 0.6705, 0.9897], ["S", "2a", 0, 0.3521, 0.8716], ["S", "2a", 0, 0.6788, 0.3421], ["S", "4b", 0.2371, 0.8321, 0.8726]], "relaxed_in": "r²SCAN", "starting_structure": "a calculated one from the Materials Project", "slab": {"atoms": 96, "thickness_A": 19.0, "surface_cell": {"a": 9.59, "b": 9.59, "gamma": 100.8}}}, "ground_state": {"method": "r²SCAN", "program": "dft", "energy_above_hull_meV_per_atom": 0, "magnetic_order": "antiferromagnetic"}, "notes_on_the_results": {"notes": ["The remaining notes are on the crystal's structure and ground state.", "Without a U, the gap in r²SCAN of a compound with moments on an open d shell can be several times too narrow."]}, "run_times": {"this_property": ["The learned potential PET-OMat, first guess at the structure, which DFT may not use (32 atoms): 7 s on 4 vCPUs (Intel Xeon).", "The learned potential PET-OMat, screening and relaxations of candidate slabs, 5 runs: from 12 s (at most 96 atoms) to 8.3 min (at most 195 atoms, 7 faces) on 16 vCPUs, summing to 14 min.", "r²SCAN relaxation in a fixed cell, 5 runs (spin-polarised, cell with vacuum): from 3.0 min (64 atoms, 9 k-points, 5 steps) to 13 min (128 atoms, 4 k-points, 6 steps) on 16 vCPUs (AMD EPYC), summing to 38 min.", "r²SCAN relaxation in a fixed cell, 3 runs (spin-polarised, cell with vacuum): from 7.2 min (160 atoms, 6 k-points, 5 steps) to 9.3 min (192 atoms, 4 k-points, 6 steps) on 32 vCPUs (AMD EPYC), summing to 25 min.", "r²SCAN single point, 10 runs (spin-polarised): from 30 s (64 atoms, 4 k-points, cell with vacuum) to 8.6 min (128 atoms, 6 k-points, cell with vacuum) on 16 vCPUs (AMD EPYC), summing to 34 min.", "r²SCAN single point, 3 runs (spin-polarised, cell with vacuum): from 8.8 min (160 atoms, 9 k-points) to 9.7 min (192 atoms, 6 k-points) on 32 vCPUs (AMD EPYC), summing to 28 min.", "r²SCAN single point with band energies, 3 runs (spin-polarised): from 16 s (32 atoms, 16 k-points, bands at 1 k-point) to 6.8 min (96 atoms, 9 k-points, bands at 14 k-points, cell with vacuum) on 16 vCPUs (AMD EPYC), summing to 7.5 min.", "r²SCAN single point with band energies, 3 runs (bands at 14 k-points, spin-polarised, cell with vacuum): from 16 min (160 atoms, 9 k-points) to 21 min (192 atoms, 6 k-points) on 32 vCPUs (AMD EPYC), summing to 57 min.", "HSE06 single point with band energies (32 atoms, 16 k-points, bands at 3 k-points, spin-polarised): 2.6 min on 32 vCPUs (AMD EPYC).", "HSE06 single point (64 atoms, 4 k-points, spin-polarised, cell with vacuum): 91 min on 32 vCPUs (AMD EPYC).", "HSE06 single point, out of memory (96 atoms, 4 k-points, spin-polarised, cell with vacuum): 26 s on 16 vCPUs (AMD EPYC).", "Together these used 134 vCPU-hours.", "These runs were for 4 cuts of its faces together."]}}